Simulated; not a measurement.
{"formula": "CsI", "space_group": "Pm-3m", "property": "spin–orbit splittings at the band edges", "method": {"name": "r²SCAN with spin–orbit coupling", "program": "dft", "known_error": "In our tests on 11 semiconductors with no atom heavier than tellurium, r²SCAN's split-off energies were typically 5% under the measured ones (in Carrier and Wei, arXiv:cond-mat/0403409), while its gaps are usually too narrow, and its spin splittings have had only one test against measurement (Sakano et al., arXiv:1205.3005)."}, "notes": ["The bands, and so the gap, were made self-consistent with spin–orbit coupling, with no atom moved.", "The crystal has an inversion, which with time reversal keeps every level twofold, so no band's spins are split.", "The remaining notes are on the crystal's structure and ground state.", "The gap of a halide in r²SCAN+rVV10 is typically 25 to 35% too narrow, by our tests.", "With spin–orbit coupling a gap in r²SCAN+rVV10 is usually too narrow, so it needn't be nearer the real one than the gap without."], "caution": "The crystal's structure or ground state is in some doubt; see the notes after the results.", "structure": {"cell": {"a": 4.536}, "sites": [["Cs", "1a", 0, 0, 0], ["I", "1b", 0.5, 0.5, 0.5]], "relaxed_in": "r²SCAN+rVV10", "starting_structure": "a measured one from the Crystallography Open Database"}, "values": {"r²SCAN_gap_without_the_coupling_eV": 4.6, "r²SCAN_gap_with_the_coupling_eV": 4.35, "valence_top_at": "Γ", "conduction_bottom_at": "Γ", "valence_spin_splitting_meV": 0, "valence_spin_splitting_coefficient_α_eV_Å": 0, "conduction_spin_splitting_meV": 0, "conduction_spin_splitting_coefficient_α_eV_Å": 0}, "measured": ["The measured band gap is 6.14 eV, at 9 K, by three-photon spectroscopy, on a single crystal, taken here to be of the form with space group Pm-3m (Lipp et al., Physical Review B, 2005).", "A measured gap includes the effects of vibrations and of spin–orbit coupling, which usually narrow it, and an optical one is lower again by the exciton's binding. Where the gap is indirect, a value that isn't said to be direct or indirect may be the lowest direct gap.", "Measured: band gap 6.2 eV."], "ground_state": {"method": "r²SCAN+rVV10", "program": "dft", "energy_above_hull_meV_per_atom": 0, "magnetic_order": "none"}, "notes_on_the_results": {"notes": ["Without the coupling, the valence edge at M has three levels within 885 meV. With it, the second pair of levels there lies 803 meV lower than the first, and the third 1.40 eV lower. The closest fit to one threefold level has a split-off energy of 777 meV. That doesn't count as a value, since levels so far apart may be unrelated, and fit by chance.", "Without the coupling, the conduction edge isn't a threefold level that lies clear of the other bands, so it gets no split-off energy.", "The remaining notes are on the crystal's structure and ground state.", "Only estimates put some other structures of this formula higher, so one may still be lower. They rest partly on stored DFT results in the DFT code's r²SCAN, shifted by a fit to the scale of the DFT code's r²SCAN+rVV10, and partly on a structure that a learned potential relaxed, and DFT didn't."]}, "run_times": {"this_property": ["r²SCAN single point, 2 runs (2 atoms): 4 s (500 k-points) and 6 s (5×5×5 k-mesh) on 4 vCPUs (AMD EPYC).", "r²SCAN single point with band energies, 2 runs (2 atoms, 5×5×5 k-mesh): 4 s (bands at 20 k-points) and 5 s (bands at 51 k-points) on 4 vCPUs (AMD EPYC).", "r²SCAN+SOC single point with band energies (2 atoms, 5×5×5 k-mesh, with a search for the band edges over many further k-points): 7 s on 4 vCPUs (AMD EPYC).", "Together these used 1.7 vCPU-minutes."]}}